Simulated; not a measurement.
{"formula": "Cs4U3Mo3O20", "space_group": "P1", "property": "orbital make-up of the electronic states", "method": {"name": "r²SCAN, with Löwdin's projections of the states", "program": "our DFT code", "known_error": "In our tests on 61 crystals, our DFT code and VASP agreed within 0.05 eV on a centre and 1 point on a share nine times in ten, but another choice of orbitals often changes a share by 10 to 60% of itself, and typically moves a centre by 0.1 eV, or by 0.3 for an early metal's d and 0.7 for a metal's p."}, "notes": ["Our DFT code projects the states on free atoms' orbitals, made orthogonal by Löwdin's method, and our own script averages over energy, so counts and shares are approximate.", "A shell's centre is the mean energy of the middle 80% of its filled states, over all its element's atoms, and its marks are the means around their 10% and 90% points. Its count includes its share of the bonds, so a formally empty shell has one too.", "What a shell has below the lowest energy that is counted, as in the 2s bands of N, O and F, is left out, so its count can be short.", "Energies are from the valence-band top, and states are counted down to −12 eV, or −17 for Cs 5p. A shell may have gaps between its marks, so its centre is a mean and needn't be a level. Weight in a distant band can pull a mark far out, and the centre too.", "In reality the 5f states of U are much changed by spin–orbit coupling and by correlation, which are left out, so their figures are only a rough guide.", "The shares of the highest filled and the lowest empty state are means over any states that are degenerate with them. Those within 0.3 eV can differ, since a flatter band nearby can outweigh that state.", "The rest of the states lies in shells that aren't named, such as most elements' outer s, or in no orbital, as between the atoms. Most metals' empty p shells aren't projected on, so their neighbours' counts and shares take in part of that weight.", "The empty d shell of Cs isn't projected on, so the other atoms' shares take in part of that weight.", "The d shell of U is wide enough to take in part of the neighbours' states, so its weight in the filled states can be too high.", "These states are calculated without spin–orbit coupling, which would split Cs 5p.", "The remaining notes are on the crystal's structure and ground state.", "Where empty 5f levels set the gap, that in r²SCAN can be far narrower than a hybrid functional's, and we haven't tested it against measurement.", "With spin–orbit coupling a gap in r²SCAN is usually too narrow, so it needn't be nearer the real one than the gap without."], "structure": {"cell": {"a": 7.633, "b": 7.928, "c": 9.792, "alpha": 79.46, "beta": 81.96, "gamma": 87.88}, "sites": [["Cs", "1a", 0, 0, 0], ["Cs", "1a", 0.0064, 0.5317, 0.7733], ["Cs", "1a", 0.2085, 0.4606, 0.2383], ["Cs", "1a", 0.8819, 0.0128, 0.48], ["U", "1a", 0.4981, 0.7667, 0.8788], ["U", "1a", 0.5039, 0.2787, 0.8893], ["U", "1a", 0.5351, 0.5974, 0.5327], ["Mo", "1a", 0.3751, 0.0925, 0.6117], ["Mo", "1a", 0.4361, 0.9431, 0.2331], ["Mo", "1a", 0.7227, 0.4713, 0.1724], ["O", "1a", 0.1501, 0.0977, 0.6688], ["O", "1a", 0.2081, 0.9353, 0.2774], ["O", "1a", 0.2651, 0.7122, 0.9249], ["O", "1a", 0.2712, 0.3235, 0.9421], ["O", "1a", 0.2995, 0.5994, 0.524], ["O", "1a", 0.387, 0.1261, 0.43], ["O", "1a", 0.4188, 0.0375, 0.8454], ["O", "1a", 0.4739, 0.8719, 0.6377], ["O", "1a", 0.4827, 0.7973, 0.114], ["O", "1a", 0.4897, 0.2866, 0.6333], ["O", "1a", 0.5085, 0.1439, 0.1289], ["O", "1a", 0.5221, 0.5465, 0.7619], ["O", "1a", 0.5686, 0.8458, 0.3652], ["O", "1a", 0.5768, 0.4776, 0.3325], ["O", "1a", 0.5969, 0.4878, 0.0239], ["O", "1a", 0.7331, 0.8158, 0.8362], ["O", "1a", 0.7382, 0.2353, 0.846], ["O", "1a", 0.7732, 0.6018, 0.5275], ["O", "1a", 0.8536, 0.2868, 0.1945], ["O", "1a", 0.8693, 0.6388, 0.1403]], "relaxed_in": "r²SCAN", "starting_structure": "a measured one from the Crystallography Open Database"}, "values": {"filled_shells": {"Cs 5p": {"electrons_per_atom": 5.9, "centre_eV": -6.28, "lower_mark_eV": -6.6, "upper_mark_eV": -5.3}, "U 6d": {"electrons_per_atom": 1.7, "centre_eV": -3.28, "lower_mark_eV": -4.8, "upper_mark_eV": -2.0}, "U 5f": {"electrons_per_atom": 2.6, "centre_eV": -1.76, "lower_mark_eV": -3.4, "upper_mark_eV": -0.3}, "Mo 4d": {"electrons_per_atom": 3.4, "centre_eV": -3.98, "lower_mark_eV": -4.7, "upper_mark_eV": -2.8}, "O 2p": {"electrons_per_atom": 4.6, "centre_eV": -2.27, "lower_mark_eV": -4.3, "upper_mark_eV": -0.7}}, "shares_within_0.3_eV_of_the_valence_band_top_percent": {"O 2p": 69, "U 5f": 22, "U 6d": 1, "the rest": 8}, "shares_within_0.3_eV_of_the_conduction_band_bottom_percent": {"U 5f": 93, "O 2p": 3, "Mo 4d": 2, "the rest": 1}, "shares_of_the_highest_filled_state_percent": {"O 2p": 63, "U 5f": 26, "the rest": 10}, "shares_of_the_lowest_empty_state_percent": {"U 5f": 98, "O 2p": 1}}, "ground_state": {"method": "r²SCAN", "program": "our DFT code", "energy_above_hull_meV_per_atom": 0, "magnetic_order": "none"}, "notes_on_the_results": {"notes": ["The highest energy at which Cs 5p holds most of the states is −5.91 eV, and the next band begins 0.90 eV above that."]}, "run_times": {"this_property": ["Our DFT code, r²SCAN single point with density of states (30 atoms, 48 k-points, 336-point k-mesh for the density of states): 5.0 min on 16 vCPUs (AMD EPYC)."]}}